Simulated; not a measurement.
{"material": "amorphous Si₇₅Al₂₅ oxynitride with 73% N", "nominal_atomic_percent": {"Al": 10.53, "N": 42.25, "O": 15.62, "Si": 31.6}, "how_its_cells_were_made": "The learned potential PET-MAD-S 1.6 cooled 6 melts of about 102 atoms (starting temperature 3700 to 4300 K) at 82 to 94 K/ps, with its pressure corrected to DFT's, to 45% of their starting temperature, and then to 300 K in a few ps. VASP, in r²SCAN+rVV10 without spin, then relaxed each glass's atoms and volume at 0 K. Springs kept the hot anions from pairing. So fast a quench leaves more disorder than a real glass has, and the composition may really crystallise or unmix.", "cell": "Number 3 of 6. One cell's values scatter about the glass's.", "atoms_in_the_cell": {"Al": 11, "N": 43, "O": 16, "Si": 32}, "structure": {"method": "A learned potential's quench, last relaxed in r²SCAN+rVV10 by our DFT code.", "cubic_cell_side_angstrom": 10.474, "positions_angstrom": {"Al": [[4.04, 4.5, 4.59], [0.5, 7.39, 5.08], [3.98, 10.28, 9.22], [5.32, 7.46, 4.07], [7.96, 6.37, 7.86], [0.11, 3.07, 1.36], [4.19, 0.24, 3.6], [10.43, 5.61, 2.65], [2.78, 2.31, 9.97], [0.9, 0.81, 4.78], [8.18, 7.11, 0.5]], "N": [[9.66, 7.09, 8.31], [1.93, 5.48, 2.53], [0.27, 4.15, 10.23], [8.24, 8.68, 10.02], [5.98, 10.1, 0.82], [3.87, 6.35, 5.01], [9.86, 6.49, 1.08], [3.83, 7.65, 7.76], [5.54, 9.35, 3.59], [1.79, 2.81, 2.12], [1.52, 6.8, 6.46], [1.55, 6.54, 9.3], [3.35, 4.99, 7.74], [6.16, 5.02, 1.11], [10.3, 10.17, 3.74], [9.38, 8.06, 5.68], [6.63, 7.57, 1.41], [2.26, 0.23, 3.47], [8.0, 3.32, 9.98], [4.65, 1.5, 9.84], [5.57, 4.12, 9.08], [1.85, 2.64, 8.37], [3.04, 8.96, 10.12], [7.73, 5.7, 6.12], [0.4, 10.38, 6.34], [6.54, 2.33, 1.59], [1.97, 0.88, 0.37], [1.67, 7.93, 3.76], [3.24, 3.98, 0.17], [0.48, 9.61, 9.13], [4.13, 1.18, 2.09], [9.76, 3.94, 2.74], [4.3, 2.29, 7.43], [7.91, 10.29, 5.17], [5.15, 0.99, 5.01], [3.1, 3.19, 5.49], [7.72, 0.89, 9.82], [9.62, 2.37, 7.93], [0.12, 4.59, 7.38], [8.49, 3.35, 5.42], [4.31, 6.46, 10.18], [4.34, 4.0, 2.86], [4.32, 7.02, 2.54]], "O": [[5.63, 9.57, 8.74], [6.93, 4.37, 3.61], [6.61, 7.4, 7.83], [5.55, 9.01, 6.12], [7.98, 9.66, 2.47], [0.94, 9.13, 1.42], [7.06, 7.25, 4.18], [5.6, 3.78, 5.57], [7.66, 5.9, 9.6], [8.7, 9.68, 7.7], [2.8, 0.01, 7.87], [0.16, 2.46, 5.1], [8.54, 1.64, 3.41], [9.76, 6.27, 4.16], [9.52, 1.73, 1.05], [6.83, 2.14, 7.75]], "Si": [[2.88, 4.11, 1.89], [7.02, 9.84, 9.93], [8.69, 0.05, 3.62], [6.49, 9.11, 2.1], [2.81, 6.74, 3.26], [0.6, 6.28, 7.77], [1.57, 9.74, 0.05], [5.4, 8.33, 7.6], [5.27, 6.56, 1.19], [5.97, 3.86, 2.34], [0.37, 5.85, 10.37], [8.0, 2.04, 0.66], [5.44, 2.49, 8.6], [9.44, 8.75, 8.85], [9.81, 3.29, 6.47], [4.06, 4.91, 9.45], [8.14, 2.13, 8.71], [3.19, 6.44, 6.69], [8.38, 6.86, 5.01], [3.12, 7.44, 9.41], [1.14, 9.37, 3.02], [2.46, 1.29, 1.99], [6.2, 10.11, 5.09], [7.15, 4.36, 5.24], [4.64, 2.36, 5.8], [6.86, 4.56, 10.1], [0.37, 3.44, 8.69], [9.31, 2.95, 3.96], [2.94, 3.36, 7.23], [1.23, 10.33, 7.78], [5.35, 1.22, 0.98], [9.2, 9.65, 6.17]]}}, "density": {"method": "The volume that VASP's r²SCAN+rVV10 gave after the learned potential's quench.", "known_error": "It was 4% from the measured density (root mean square) in 45 oxide glasses and dense films.", "g_per_cm3": 2.97}, "thermal_conductivity": {"method": "Calculated by the harmonic theory of Allen and Feldman, in r²SCAN+rVV10 without spin, by our plane-wave PAW DFT code. That relaxed the cell's atoms again at its volume, to 0.003 eV/Å, and found its force constants by perturbation theory, at 500 eV and Γ. They were interpolated to 4×4×4 wavevectors, with the long-ranged forces of the Born charges. A mode's diffusivity sums its couplings to the others by the heat flux, and we gave that sum's delta function a Gaussian's standard deviation of 1.7 meV, which is four spacings of the lower half of the modes. The modes have Bose–Einstein statistics, and the structure is frozen at every temperature. Anharmonicity, the long free paths of sound waves, any electrons' heat and a film's interfaces are left out.", "known_error": "It usually reads low, and it failed its check on films. For about 55 bulk oxide glasses at room temperature, it gave a median 0.8 of the measured value, and 0.65 to 1.1 for eight in ten. About a quarter of those were measured as diffusivities, which we multiplied by our own heat capacities. For 19 oxide and nitride films the median was 0.8 too, but that range was 0.5 to 1.6, and it predicted the changes between one laboratory's films no better than assuming none. In–Zn and In–Ga–Zn oxides read 0.45 to 0.75, and no oxide of Hf or Zr could be checked. Other temperatures are nearly unchecked, and the cold values can be much lower still, as Si₃N₄'s was at 100 K.", "cautions": ["Some of these results are doubtful; see the notes after them."], "at_300_k_w_per_m_k": 1.38, "along_x_y_and_z_at_300_k_w_per_m_k": [1.39, 1.3, 1.46], "by_temperature_w_per_m_k": {"100 K": 0.518, "150 K": 0.834, "200 K": 1.07, "250 K": 1.25, "300 K": 1.38, "400 K": 1.56, "500 K": 1.67, "600 K": 1.73}, "notes_on_the_results": {"cautions": ["In this cell, halving or doubling the Gaussian changes the value at 100 K by 12%."]}}, "dielectric_response": {"method": "Perturbation theory in r²SCAN+rVV10 by our DFT code, on a shifted 2×2×2 mesh, with the ions' part from the harmonic modes at Γ. One soft mode can dominate that part in a cell.", "known_error": "These weren't themselves checked against measurements. In 356 oxide cells both constants were a median 2% above those of a method in VASP, whose static constant erred by about 25% against measured oxides. That one was 1.6 to 1.8 times too high for five of nine films with much La or Zr, and only 0.4 to 0.6 of the four highest measured constants, those of Nb₂O₅, SrTa₂O₆, LaLuO₃ and a bismuth borate.", "electronic_dielectric_constant": 3.71, "static_dielectric_constant": 8.85, "mean_born_charges_e": {"Al": 2.78, "N": -2.37, "O": -2.01, "Si": 3.23}}, "run_times": ["r²SCAN+rVV10 relaxation, perturbation theory with a field and Allen–Feldman sums in our DFT code (102 atoms): 342 s on 16 vCPUs (AMD EPYC)."]}